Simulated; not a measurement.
{"formula": "Mg6SnO8", "space_group": "Fm-3m", "property": "point defect", "of": {"defect": "interstitial Mg"}, "method": {"name": "HSE06 supercell at one k-point, with the atoms held where r²SCAN left them after a search in PBEsol, and corrected for its size", "program": "VASP 6.6.1, with our DFT code for the band gap and the permittivities, and pydefect 0.10.1 for the correction"}, "notes": ["Charges from +2 to 0 were calculated, in a supercell of 90 atoms whose images lie 10.5 Å apart. There, at one mean-value k-point, away from Γ, VASP relaxed six defect structures with PBEsol, and then, with r²SCAN, the best at each charge that the defect held. A relaxation stops, often at its first step in the second functional, once it is predicted to gain under 4 meV more in the first or 8 meV in the second, and that gain is counted. One that runs out of steps may have up to 50 meV left. The size correction (after Kumagai and Oba) uses a static permittivity of 9.7.", "VASP then ran HSE06 on three of the defect's structures and on the perfect cell, with the atoms held. Those are the states that were stable in r²SCAN or might become so, and the hybrid hasn't tested any other charge. The valence-band top is the perfect cell's highest level, moved by r²SCAN's step from its k-point to the true top, and the gap of 5.6 eV is HSE06's by our DFT code. These values leave out spin–orbit coupling, which hardly changes the ground state's gap.", "Only its likeliest places were calculated, so a lower one may have been missed. Only the nearest neighbours are listed, so longer bonds may be left out.", "The remaining notes are on the crystal's structure and ground state.", "The gap in r²SCAN is typically 20 to 30% too narrow, by our tests."], "caution": "Some of these results are doubtful; see the notes after them.", "structure": {"cell": {"a": 8.537}, "sites": [["Mg", "24d", 0, 0.25, 0.25], ["Sn", "4a", 0, 0, 0], ["O", "8c", 0.25, 0.25, 0.25], ["O", "24e", 0.2391, 0, 0]], "relaxed_in": "r²SCAN", "starting_structure": "a guess, made by putting other elements into a known structure and scaling its cell"}, "values": {"host_band_gap_eV": 5.57, "stable_charges": [2, 1, 0], "further_charges_may_be_stable": true, "transition_levels": [{"charges": "+2/+1", "above_valence_band_eV": null, "below_conduction_band_eV": null}, {"charges": "+1/0", "above_valence_band_eV": null, "below_conduction_band_eV": null}]}, "ground_state": {"method": "r²SCAN", "program": "our DFT code", "energy_above_hull_meV_per_atom": 64, "magnetic_order": "none"}, "notes_on_the_results": {"notes": ["The perfect crystal gains by a distortion that a defect or a carrier set off in another calculation, so it is probably unstable at 0 K, and these numbers are for the undistorted form.", "A carrier is widely spread in the hybrid. In so small a cell its exchange with itself and the size correction then make its level too deep, so that isn't settled.", "As the Fermi level rises through the gap, the defect's charge goes from +2 to +1, then 0. (+2/+1) isn't settled, and came out 5.42 eV above the valence-band top and 0.15 eV below the conduction-band bottom. (+1/0) isn't settled: at a charge of 0, a further electron may well be held like the one before it, but this method can't show by how much. It isn't known whether the defect can turn negative.", "Counting from the valence-band top, the study from r²SCAN's energies, in the same gap, has (+2/+1) at 5.45 eV; (+1/0) not settled.", "At a charge of +2, it has 6 O at 2.12 Å. At a charge of +1, with one unpaired electron and 32% of the atoms' spin on six Sn and one Mg, it has 6 O at 2.11 Å.", "At a charge of +1 a carrier has a wide orbital, which in so small a cell gains up to 0.14 eV too much by exchange with itself, so it may be bound that much less.", "These further numbers aren't settled. By HSE06's own states, at +2, +1 and 0, (+1/0) lies 0.13 eV inside the conduction band. The energy of so spread an electron depends on the cell. At its one k-point, the perfect crystal's lowest empty level lies 0.73 eV above the conduction-band bottom, and the electron gains up to 0.14 eV by exchange with itself.", "HSE06 often makes so wide a gap too narrow, by a few tenths of an eV or, in the widest, by over 2 eV, so levels may lie further from one edge or both than is given, and one just inside the true gap may be missed."], "on_the_method": {"known_error": "This sort of defect wasn't checked systematically, but donors' levels deeper than 0.1 eV were 0.3 eV from measured ones on average, and anion vacancies' 0.5 eV."}}, "run_times": {"this_property": ["Our DFT code, HSE06 single point with band energies (15 atoms, 3×3×3 k-mesh, bands at 1 k-point): 12 s on 16 vCPUs (AMD EPYC).", "Our DFT code, r²SCAN single point with band energies (15 atoms, 5×5×5 k-mesh, bands at 4 k-points): 4 s on 4 vCPUs (AMD EPYC).", "Our DFT code, r²SCAN DFPT Γ-point phonons, permittivity and Born charges with their ground state (15 atoms, 4×4×4 k-mesh, further k-points of its own for the field's response): 16 s on 16 vCPUs (AMD EPYC).", "pydefect, finite-size charge corrections, 8 runs: 2 s each on 4 vCPUs (AMD EPYC), summing to 16 s.", "Its runs, timed or not, include those on the perfect crystal, and the semilocal search for the defect's structures."]}}